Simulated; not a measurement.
{"formula": "PbS", "space_group": "Fm-3m", "property": "surface energy and band edges", "of": {"face": "(1 1 1)", "termination": "half a plane of Pb, with S at 1.71 Å beneath it as cut"}, "method": {"name": "r²SCAN+rVV10 on a slab, with HSE06 for the band edges that are marked so", "program": "dft", "known_error": "In our tests on ten faces, ionisation energies were on average 0.4 eV off in HSE06 and 0.8 in r²SCAN, and up to 1.1 and 1.7 too low (MgO), and seven faces' affinities 0.3 and 0.4 eV off on average, and up to 0.9 and 1.2; the surface energy is untested."}, "notes": ["The cut leaves half of one plane on each side, and a face that ends in a whole plane can have very different values.", "The cut breaks 19.6 Pb–S (2.97 Å) bonds per nm², for the two new faces together.", "The slab is bare and stoichiometric. A learned potential (PET-OMat) chose its cut and starting positions, from which r²SCAN+rVV10 relaxed it, with its middle held. A reconstruction may have been missed.", "The remaining notes are on the crystal's structure and ground state.", "The ground state's two gaps alone don't show whether spin–orbit coupling has inverted the bands.", "Without spin–orbit coupling, the gap in r²SCAN+rVV10 of a compound of Pb, Bi or Po can be far wider than the real one, as it is in PbTe and Bi₂Te₃.", "With spin–orbit coupling a gap in r²SCAN+rVV10 is usually too narrow, unless the bands are inverted, so it needn't be nearer the real one than the gap without."], "caution": "Some of these results are doubtful; see the notes after them.", "values": {"surface_energy_J_per_m2": 0.55, "ionisation_energy_eV": 3.86, "electron_affinity_eV": 3.28, "ionisation_energy_hse06_eV": 3.94, "electron_affinity_hse06_eV": 3.14, "gap_at_face_eV": 0.59, "tensile_surface_stress_averaged_over_directions_N_per_m": 0.2, "outer_atoms_move_out_from_slab_middle_A": {"Pb": -0.33}}, "measured": ["Measured on PbS (Fm-3m): electron affinity 4.6 eV (300 K).", "Measured on PbS (Fm-3m): ionisation energy 5 eV (photoemission threshold)."], "structure": {"cell": {"a": 5.941}, "sites": [["Pb", "4a", 0, 0, 0], ["S", "4b", 0.5, 0.5, 0.5]], "relaxed_in": "r²SCAN+rVV10", "starting_structure": "a measured one from the Crystallography Open Database", "slab": {"atoms": 28, "thickness_A": 24.0, "surface_cell": {"a": 4.2, "b": 7.28, "gamma": 90.0}}}, "ground_state": {"method": "r²SCAN+rVV10", "program": "dft", "energy_above_hull_meV_per_atom": 0, "magnetic_order": "none"}, "notes_on_the_results": {"notes": ["The values leave out spin–orbit coupling, which takes the crystal's gap from 0.59 to 0.10 eV, and can move both band edges. If it inverts the bands, the real face may have states that cross the gap."]}, "run_times": {"this_property": ["The learned potential PET-OMat, first guess at the structure, which DFT may not use (2 atoms): 7 s on 4 vCPUs (Intel Xeon).", "The learned potential PET-OMat, screening and relaxations of candidate slabs, 3 runs (at most 128 atoms): from 26 s (1 face) to 53 s (7 faces) on 16 vCPUs, summing to 1.9 min.", "r²SCAN+rVV10 relaxation in a fixed cell (10 atoms, 36 k-points, cell with vacuum, 3 steps): 33 s on 4 vCPUs (AMD EPYC).", "r²SCAN+rVV10 relaxation in a fixed cell, 7 runs (cell with vacuum): from 30 s (14 atoms, 36 k-points, 3 steps) to 7.2 min (64 atoms, 8 k-points, 5 steps) on 16 vCPUs, summing to 19 min.", "r²SCAN+rVV10 single point, 9 runs: from 4 s (2 atoms, 588 k-points) to 57 s (24 atoms, 9 k-points, cell with vacuum) on 4 vCPUs (AMD EPYC), summing to 2.6 min.", "r²SCAN+rVV10 single point, 7 runs (cell with vacuum): from 16 s (20 atoms, 28 k-points) to 2.0 min (64 atoms, 15 k-points) on 16 vCPUs, summing to 5.2 min.", "r²SCAN+rVV10 single point with band energies, 4 runs (cell with vacuum): from 9 s (14 atoms, 49 k-points, bands at 23 k-points) to 4.8 min (64 atoms, 15 k-points, bands at 18 k-points) on 16 vCPUs, summing to 7.0 min.", "r²SCAN+rVV10 single point with band energies (2 atoms, 7×7×7 k-mesh, bands at 1 k-point): 2 s on 4 vCPUs (AMD EPYC).", "HSE06 single point with band energies (2 atoms, 7×7×7 k-mesh, bands at 1 k-point): 7 s on 16 vCPUs (Intel Xeon).", "HSE06 single point, 4 runs (cell with vacuum): from 22 s (10 atoms, 16 k-points) to 98 min (48 atoms, 6 k-points) on 16 vCPUs, summing to 1.8 h.", "Together these used 38 vCPU-hours.", "These runs were for 4 cuts of its faces together."]}}